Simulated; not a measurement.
{"formula": "BaCu2F8", "space_group": "P-1", "property": "band gap", "method": {"name": "HSE06, without phonons or spin–orbit coupling", "program": "dft", "known_error": "In our tests on 44 magnetic insulators of 3d metals, HSE06 missed the measured gap, mostly an edge of absorption, by 0.7 eV on average, and was usually too wide."}, "notes": ["The least direct gap is taken within one spin.", "HSE06's band edges were sought on its k-mesh, at points where the ground state's bands lie at or near their edges, and where its own levels pointed to a narrower gap. So a place that symmetry doesn't fix is usually taken from those bands, and is only rough.", "Excitations within a partly filled d shell can absorb light far below this gap.", "Coordinates of k are in the reciprocal axes of the conventional cell.", "The remaining notes are on the crystal's structure and ground state.", "r²SCAN can choose the wrong magnetic order, or give one to a crystal that really has none."], "caution": "The crystal's structure or ground state is in some doubt; see the notes after the results.", "structure": {"cell": {"a": 4.654, "b": 6.188, "c": 5.861, "alpha": 75.57, "beta": 70.88, "gamma": 89.7}, "sites": [["Ba", "1a", 0, 0, 0], ["Cu", "2i", 0.4943, 0.492, 0.2539], ["F", "2i", 0.3964, 0.7887, 0.1985], ["F", "2i", 0.3857, 0.7926, 0.7049], ["F", "2i", 0.2279, 0.4198, 0.0862], ["F", "2i", 0.2287, 0.4171, 0.5974]], "relaxed_in": "r²SCAN", "starting_structure": "a calculated one from the Alexandria database"}, "values": {"band_gap_eV": 2.92, "gap_type": "indirect", "valence_top_at": "zone-boundary point k = (0, 0.5, 0)", "conduction_bottom_at": "near k = (0.32, −0.28, 0.3)", "least_direct_gap_eV": 3.0, "least_direct_gap_at": "near k = (0.23, −0.48, 0.11)"}, "ground_state": {"method": "r²SCAN", "program": "dft", "energy_above_hull_meV_per_atom": 59, "band_gap_eV": 0.98, "magnetic_order": "ferromagnetic", "kind_of_order_is_decided_in_this_method": false}, "notes_on_the_results": {"notes": ["Both edges belong to the minority spin.", "The remaining notes are on the crystal's structure and ground state.", "The crystal's relaxation moved far from the starting structure.", "The magnetic order is undecided, since the lowest states are too close to rank with confidence.", "The gap depends on the order: in r²SCAN and on the same k-points, another state, with opposed spins and no net moment, has a gap that is 0.05 eV wider."]}, "run_times": {"this_property": ["HSE06 single point with band energies (11 atoms, 48 k-points, bands at 6 k-points, spin-polarised): 37 s on 16 vCPUs (Intel Xeon)."]}}